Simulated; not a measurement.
{"formula": "Ni2PdAl3", "space_group": "P4/mmm", "property": "Bader charges", "method": {"name": "r²SCAN, with Bader's analysis of the density", "program": "our DFT code", "known_error": "In our tests on over 100 crystals, our DFT code's and VASP's mean charges of an element differed by 0.01 e in the median, and by about 0.3 e at most, in perchlorates, where our DFT code's match a calculation with all the electrons."}, "notes": ["A Bader charge is not an oxidation state: in a salt it's usually smaller, and in an alloy it also counts how the atoms share the space.", "Our own script averages the atoms' charges, and gives any maximum of the density on a bond between two like atoms of a non-metal or metalloid to those atoms.", "Electrons between the atoms, as in an electride, count as an atom's unless the density has a maximum there."], "values": {"mean_charges_e": {"Ni": -1.88, "Pd": -1.72, "Al": 1.83}, "mean_basin_volumes_Å3": {"Ni": 18.0, "Pd": 20.9, "Al": 6.2}}, "structure": {"cell": {"a": 2.911, "c": 8.904}, "sites": [["Ni", "2g", 0, 0, 0.3415], ["Pd", "1a", 0, 0, 0], ["Al", "1d", 0.5, 0.5, 0.5], ["Al", "2h", 0.5, 0.5, 0.1845]], "relaxed_in": "r²SCAN", "starting_structure": "a calculated one from the Alexandria database"}, "ground_state": {"method": "r²SCAN", "program": "our DFT code", "energy_above_hull_meV_per_atom": 22, "magnetic_order": "none"}, "run_times": {"this_property": ["Our DFT code, r²SCAN single point with Bader charges (6 atoms, 1,152 k-points): 17 s on 4 vCPUs (AMD EPYC)."]}}